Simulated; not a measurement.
{"step": "SiI3CH2CHCH2* → SiI2CH2CHCH2* + I*", "face": "IrSi(011)", "about": "Part of a network of reactions for the thermal atomic layer deposition of IrSi on itself. The slab was cut from the crystal at rev-vdW-DF2's lattice (a = 5.556, b = 3.295, c = 6.265 Å), and is 7.4 Å thick, with its lowest 50% of atoms held and Si outermost. In rev-vdW-DF2 it had the lowest surface energy, by only 1 to 3%, of 38 endings of 9 low-index faces that aren't polar, each in its smallest cell, at chemical potentials midway between those of the film's equilibria with its two neighbouring solids. In rev-vdW-DF2's tests of this slab with Cl, CO and an adatom, a finer k-mesh than the energies' moved an energy of adsorption by up to 0.03 eV (1.6%), and more held layers by 0.07 eV (4.1%), where the percentages are of those energies' mean size.", "method": "Plane-wave PAW DFT in our DFT code. rev-vdW-DF2 made the structures and vibrations, from starts that learned potentials proposed, and r²SCAN+rVV10, optB88-vdW and RPBE are single points on those structures. optB88-vdW is close kin to rev-vdW-DF2, so their agreement shows little, and RPBE has no dispersion, so it binds large fragments too weakly. A star marks what is adsorbed. Each fragment is alone in its cell on a clean face, where a film that grows is crowded and rough. Energies are electronic, with no zero-point energy unless they say so. The slab is Ir48Si48, with its lowest 48 atoms held, in a cell of 1.57 nm² by 27.5 Å, with a dipole correction. Its k-mesh is 2×2 shifted for structures and 2×2 shifted for energies, which are extrapolated from a Gaussian smearing of 0.2 eV. Each energy had a search for lower electronic states. rev-vdW-DF2's also tested for a magnet, and the other methods have spin only where it found one. Wavenumbers are with the slab held still, so by the reduced mass the stretch of a bond to one of its atoms is too low, by up to about half where that atom is much the lighter. Reactants and products are each at their lowest found, and apart, from runs that aren't among those timed here. For a metal complex that any cycle doses, a whole silane, H2, O2, O3 and N2O, that is only among the forms in which it lands from the gas. Free molecules and solids were relaxed in rev-vdW-DF2 too, in cells and meshes of their own, and each method has one cutoff for them and the slab. Atoms count as bonded within 1.22 times the sum of their covalent radii plus 0.1 Å, and hollows of different stacking aren't told apart.", "search": "The learned potential PET-MAD began 18 scans and 40 guesses with the bonds half made, and refined the lowest, which it also tried at 24 other places. Another learned potential climbed from 32 copies of the lowest tops. DFT tried 4 of the lowest paths, and a lower one may exist. Moves between sites and conformers are taken to be faster than the step. One calculator jumped between all these structures, which is the likely cause of any warning on its trajectory's energy.", "known_errors": ["Against 15 barriers of small molecules on Ru, Rh, Ir and NiAl, derived from measurements (three are those of functionals that match molecular beams, one of them RPBE), the mean absolute error was 0.41 eV (46% of the mean size) in rev-vdW-DF2, 0.50 (55%) in r²SCAN+rVV10, 0.35 (39%) in optB88-vdW and 0.16 (18%) in RPBE. On average rev-vdW-DF2 put the 7 from the gas 0.56 eV (77%) too low, the 5 splittings on the surface 0.29 eV (31%) too low and the 3 recombinations 0.28 eV (22%) too high. In rev-vdW-DF2, 29 differences between them of over 0.2 eV (0.87 on average) were 58% off, and 86% had the right sign. So rev-vdW-DF2 missed our pass mark (0.2 eV and 25%, with differences under 50% off and 85% right in sign). RPBE met it. Trends between faces are barely tested. No measured case had a halogen, a precursor or a large ligand, or was on Mo or a silicide.", "A random 162 steps were searched again on PET-MAD alone, about three times as hard and from another seed. In rev-vdW-DF2 its top was over 0.1 eV lower (about 14% of a typical barrier) in 24, and that much higher in 11. Only 10 of the lower ones were converged saddles that lead to the products, and those were at most 0.5 eV lower.", "As a test of the program alone, VASP made r²SCAN+rVV10 single points on the same structures for 1099 steps of smaller fragments without spin. Its barriers differed from our DFT code's by a mean 0.004 eV (0.6% of their mean size), and by at most 0.03."], "outcome": "The top is a saddle that was converged on DFT's forces, with a negative curvature along its mode. DFT relaxations from its two sides gave the structures before and after it. Those could stop at 0.05 eV/Å, so either may be a shelf and no true minimum.", "top_above_the_reactants_eV": {"rev-vdW-DF2": 0.59, "r²SCAN+rVV10": 0.75, "optB88-vdW": 0.53, "RPBE": 0.53, "range": "0.22 eV, 37% of their mean size (0.22 eV without RPBE)"}, "top_above_the_free_molecule_eV": {"rev-vdW-DF2": -1.01, "r²SCAN+rVV10": -1.2, "optB88-vdW": -0.96, "RPBE": 0.7, "range": "1.90 eV, 196% of their mean size (0.24 eV without RPBE)", "signs": "differ, but only by RPBE's"}, "reaction_energy_eV": {"rev-vdW-DF2": -1.83, "r²SCAN+rVV10": -1.97, "optB88-vdW": -1.88, "RPBE": -1.83, "range": "0.14 eV, 7% of their mean size (0.14 eV without RPBE)", "signs": "agree"}, "rates": {"about": "By transition-state theory, at kT/h over the highest in free energy of the top and the two sides, with no tunnelling, diffusion or count of equivalent paths. Where two fragments meet, a constant is per site, and is to be multiplied by both coverages. The adsorbate's atoms vibrate harmonically on a rigid slab, with imaginary modes and those under 50 cm⁻¹ raised to that, which understates the entropy of what is loosely bound.", "°C": [200, 300, 400], "forward": {"rev-vdW-DF2_zero_point_change_to_the_top_eV": -0.03, "rev-vdW-DF2_prefactor_over_the_top_at_300_°C_per_s": "5.7e+12", "log10_rate_constant_per_s": {"rev-vdW-DF2": [6.8, 7.9, 8.7], "r²SCAN+rVV10": [5.0, 6.4, 7.4], "optB88-vdW": [7.4, 8.4, 9.1], "RPBE": [7.4, 8.4, 9.0], "range": [2.4, 2.0, 1.7], "range_without_RPBE": [2.4, 2.0, 1.7]}}, "backward": {"rev-vdW-DF2_zero_point_change_to_the_top_eV": -0.02, "rev-vdW-DF2_prefactor_over_the_top_at_300_°C_per_s": "6.4e+12", "log10_rate_constant_per_s": {"rev-vdW-DF2": [-12.8, -8.3, -5.1], "r²SCAN+rVV10": [-16.1, -11.0, -7.4], "optB88-vdW": [-12.7, -8.2, -5.1], "RPBE": [-12.2, -7.8, -4.7], "range": [3.9, 3.2, 2.7], "range_without_RPBE": [3.4, 2.8, 2.3]}}, "from_the_gas": {"about": "Of an ideal gas that is trapped at every collision, and then either leaves or takes this step, on 15 sites a nm².", "collisions_per_site_and_s_at_10_Pa": [3800.0, 3500.0, 3200.0], "log10_chance_per_collision": {"rev-vdW-DF2": [0.0, 0.0, -0.2], "r²SCAN+rVV10": [0.0, 0.0, 0.0], "optB88-vdW": [0.0, -0.1, -0.5], "RPBE": [-15.2, -13.8, -12.7], "range": [15.2, 13.8, 12.7], "range_without_RPBE": [0.0, 0.1, 0.5]}}}, "in_rev-vdW-DF2": {"apart": {"SiI3CH2CHCH2*": "C to 1 Ir; C to 1 Si; I to 1 Ir; I to 1 Si", "SiI2CH2CHCH2*": "C to 1 Si (×2); Si to 1 Ir; I to 1 Si", "I*": "I to 1 Si"}, "along_the_path": {"before": {"eV_against_the_top_on_the_structures_mesh": -0.45, "parting_Si9–I10_Å": 2.47, "bonded": "C to 1 Si; C to 1 Ir; I to 1 Si"}, "top": {"eV_against_the_top_on_the_structures_mesh": 0.0, "parting_Si9–I10_Å": 3.01, "bonded": "C to 1 Si; C to 1 Ir; I to 1 Si (×2)"}, "after": {"eV_against_the_top_on_the_structures_mesh": -0.36, "parting_Si9–I10_Å": 5.78, "bonded": "C to 1 Si; C to 1 Ir; I to 1 Si (×3)"}}, "at_the_top": {"bonds_to_the_slab_Å": {"C1–Si(s)": [1.89], "C4–Ir(s)": [2.22], "I10–Si(s)": [2.64], "I12–Si(s)": [2.78]}, "own_bonds_Å": {"C1–C4": 1.52, "C4–C6": 1.5, "C6–Si9": 1.98, "Si9–I10": 3.01, "Si9–I11": 2.52, "Si9–I12": 2.64}, "bader_charge_e": -0.96, "bader_charges_e": {"C1": -0.65, "C4": -0.09, "C6": -0.57, "Si9": 1.23, "I10": -0.31, "I11": -0.4, "I12": -0.32}, "work_function_eV": {"clean": 4.95, "with_it": 4.88}, "d_band_centre_of_the_bonded_atoms_when_clean_eV": -2.14, "largest_move_of_a_slab_atom_Å": 0.18, "wavenumbers_cm-1": "43i 21 22 29 41 60 70 76 90 132 160 190 217 246 323 364 481 525 605 692 722 876 970 1022 1049 1066 1115 1167 1308 1379 1380 2919 2932 2949 2987 2996", "structure_Å": "C1 0.00 0.00 1.89; H2 0.39 -0.87 2.43; H3 0.14 0.91 2.49; C4 -1.43 -0.21 1.41; H5 -1.89 0.76 1.20; C6 -2.32 -1.08 2.24; H7 -3.14 -1.56 1.68; H8 -1.77 -1.87 2.78; Si9 -3.33 -0.05 3.60; I10 -3.55 2.81 2.69; I11 -3.18 -1.32 5.78; I12 -5.80 -0.48 2.79; Si(s) 0.75 0.03 0.15; Ir(s) -1.44 -1.15 -0.60; Si(s) -4.02 2.98 0.10; Si(s) -5.34 -0.35 0.05"}}, "notes": ["SiI3CH2CHCH2* is taken as it lands from the gas, with no full bond from its Si to the slab. A form with one may be much lower, and may be the one in which it lands on another face.", "In RPBE the reactant lies above the free molecule at this structure, so that method's rates here mean little."], "run_times": ["a search for a fragment's poses with the learned potential PET-MAD (108 atoms): 816 s on 16 vCPUs (AMD EPYC).", "a search for a step's saddles with the learned potential PET-MAD (108 atoms): 1,347 s on 16 vCPUs (AMD EPYC).", "rev-vdW-DF2 search for a saddle and its ends in our DFT code, with the learned potential PET-MAD choosing the steps, 2 runs (108 atoms): 732 to 1,056 s each on 16 vCPUs (AMD EPYC).", "rev-vdW-DF2 relaxation of a slab in our DFT code (96 atoms): 55 s on 16 vCPUs (AMD EPYC).", "rev-vdW-DF2 single point on a slab in our DFT code, with a search for lower electronic states, 3 runs (96 to 108 atoms): 26 to 322 s each on 16 vCPUs (AMD EPYC).", "r²SCAN+rVV10 single point on a slab in our DFT code, with a search for lower electronic states, 2 runs (96 to 108 atoms): 161 to 185 s each on 16 vCPUs (AMD EPYC).", "optB88-vdW single point on a slab in our DFT code, with a search for lower electronic states, 2 runs (96 to 108 atoms): 31 to 57 s each on 16 vCPUs (AMD EPYC).", "RPBE single point on a slab in our DFT code, with a search for lower electronic states, 2 runs (96 to 108 atoms): 26 to 62 s each on 16 vCPUs (AMD EPYC).", "searches for saddles and their ends with a learned potential, and not DFT (108 atoms): 21 s on one shared H100.", "rev-vdW-DF2 force constants of an adsorbate by finite differences in our DFT code, 2 runs (108 atoms): 1,068 to 2,285 s each on 16 vCPUs (Intel Xeon)."]}